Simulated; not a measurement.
{"formula": "ScNi4Si2", "space_group": "P4_2/mnm", "property": "electric field gradients and quadrupole couplings", "method": {"name": "r²SCAN", "program": "our DFT code", "known_error": "In our tests on 74 crystals, 83 quadrupole couplings of various elements lay typically 10% from the measured ones, and within 25% four times in five, though small ones can be far off."}, "notes": ["The gradients are for atoms at rest. Vzz is the tensor's principal value of largest size. A coupling is the size of eQVzz/h, for the isotope's tabulated quadrupole moment Q (Stone, IAEA, INDC(NDS)-0833, 2021).", "The gradient at Ni is less sure than the known error says. In our repeats of gradients over 0.3 × 10²¹ V/m² that passed our other checks, our DFT code's and VASP's sizes differed by over a quarter at 17 of 48 sites of Ni and 12 of 44 of Ir, against 4% of all others."], "caution": "Some of these results are doubtful; see the notes after them.", "structure": {"cell": {"a": 6.98, "c": 3.586}, "sites": [["Sc", "2a", 0, 0, 0], ["Ni", "8i", 0.1634, 0.584, 0], ["Si", "4f", 0.2779, 0.2779, 0]], "relaxed_in": "r²SCAN", "starting_structure": "a calculated one from the Alexandria database"}, "values": {"sites": {"Sc": {"Vzz_1e21_V_per_m2": -1.2, "asymmetry": 0.12, "Vzz_axis": "at right angles to c (towards a neighbouring Si)", "isotope": "45Sc", "quadrupole_coupling_size_MHz": 6.38, "highest_NQR_line_MHz": 1.37}, "Ni": {"Vzz_1e21_V_per_m2": -1.69, "asymmetry": 0.56, "isotope": "61Ni", "quadrupole_coupling_size_MHz": 6.62, "highest_NQR_line_MHz": 3.48}, "Si": {"Vzz_1e21_V_per_m2": 1.73, "asymmetry": 0.43}}}, "ground_state": {"method": "r²SCAN", "program": "our DFT code", "energy_above_hull_meV_per_atom": 41, "magnetic_order": "none"}, "notes_on_the_results": {"notes": ["Among the atoms of Sc, Vzz lies along 2 different directions.", "At Ni and Si, a coarser mesh of k-points may change the gradient by up to a quarter, or by 0.04 × 10²¹ V/m² where it is small."]}, "run_times": {"this_property": ["Our DFT code, r²SCAN single point with electric field gradients (14 atoms, 1,078 k-points): 13 s on 16 vCPUs (AMD EPYC).", "Our DFT code, r²SCAN single point with electric field gradients (14 atoms, 504 k-points): 34 s on 4 vCPUs (Intel Xeon).", "Together these used 5.7 vCPU-minutes."]}}